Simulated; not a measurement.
{"formula": "Zr2Pt2InSb", "space_group": "I-42d", "property": "Mössbauer parameters", "of": {"nucleus": "121Sb"}, "method": {"name": "r²SCAN", "program": "dft", "known_error": "In our tests its isomer shifts missed 16 measured ones by 0.5 mm/s on average, and its quadrupole couplings missed 83 measured ones of various elements, three of them Sb's, by 10% in the median."}, "notes": ["The parameters are for atoms at rest. Velocities are for the γ ray of 37.13 keV. The coupling is eQVzz, for the ground level's tabulated quadrupole moment Q of −543 mb (Stone, IAEA, INDC(NDS)-0833, 2021).", "The isomer shift is against InSb, from the density at the nucleus by a straight line that is fitted to the measured shifts of 16 sites. In our tests that line put InSb itself at +0.47 mm/s, and not at zero. How well it ranks similar crystals hasn't been tested.", "Spin–orbit coupling is left out, which can move the gradients at and beside Pt, In and Sb. In our tests it moved some heavy elements' by next to nothing, and Bi's in Bi₂Se₃ by over half.", "The remaining notes are on the crystal's structure and ground state.", "In an intermetallic compound, boride, carbide or silicide of a transition metal, the gap in r²SCAN can be too wide as well as too narrow.", "With spin–orbit coupling a gap in r²SCAN is usually too narrow, so it needn't be nearer the real one than the gap without."], "values": {"sites": {"Sb": {"isomer_shift_mm_per_s": 2.16, "quadrupole_coupling_mm_per_s": -0.82, "Vzz_1e21_V_per_m2": 1.86, "asymmetry": 0, "Vzz_axis": "along c"}}}, "structure": {"cell": {"a": 6.374, "c": 12.792}, "sites": [["Zr", "8c", 0, 0, 0.2454], ["Pt", "8d", 0.2548, 0.25, 0.125], ["In", "4a", 0, 0, 0], ["Sb", "4b", 0, 0, 0.5]], "relaxed_in": "r²SCAN", "starting_structure": "a calculated one from the Open Quantum Materials Database"}, "ground_state": {"method": "r²SCAN", "program": "dft", "energy_above_hull_meV_per_atom": 0, "magnetic_order": "none"}, "notes_on_the_results": {"notes": ["By Löwdin's projections, Sb's valence shell holds 1.57 s and 3.69 p electrons, of which the p orbital along the axis of Vzz holds 1.23 electrons, and the two across it 1.23 each on average. These counts move charge from anions to cations, so they compare only between sites with like neighbours, and to about 0.03 electron. In our tests an imbalance of under 0.2 electron followed the gradient poorly. In a few test crystals an s electron was worth about −19 mm/s of shift, and a p electron +1."]}, "run_times": {"this_property": ["r²SCAN single point with electric field gradients (12 atoms, 147 k-points): 16 s on 4 vCPUs (AMD EPYC).", "r²SCAN single point (12 atoms, 147 k-points): 19 s on 4 vCPUs (AMD EPYC).", "Together these used 2.3 vCPU-minutes."]}}